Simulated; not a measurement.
{"formula": "TiPt2Au", "space_group": "Pmmn", "property": "relaxed structure and formation energy", "method": {"name": "r²SCAN", "program": "dft", "known_error": "On alloys and other crystals with few anions or none in our tests, it missed measured formation enthalpies by 0.05 eV per atom and volumes by 1.5% on average. Its competing phases and elements may have used any of our builds. Put on one zero, their energies agreed within 0.13 meV per atom in nine of ten, but about one magnetic run in fifty ended in another state."}, "notes": ["A learned potential took the relaxation's first steps, and DFT finished it. No distortion of lower symmetry was looked for, except any that an order of spins or orbitals brings, so the crystal may be unstable against one.", "The values with spin–orbit coupling rest on a further run, with no atom moved. All the others leave it out.", "The hull is built from a list of measured and predicted phases of these elements, in the same method. Most of those were relaxed by a learned potential and then loosely by DFT, which in a few left the potential's cell as it was.", "In our tests the cohesive energies of 22 transition metals missed by 0.4 eV per atom on average, and a compound carries its elements' errors in proportion.", "The states at the Fermi level are averaged over about 0.1 eV.", "The formation energy is relative to ω-Ti (lower in r²SCAN than its usual form), fcc Pt and fcc Au.", "Our list of phases has no other structure of this formula, so none was compared."], "structure": {"origin_choice": 2, "cell": {"a": 4.6, "b": 5.594, "c": 4.856}, "sites": [["Ti", "2a", 0.25, 0.25, 0.1722], ["Pt", "4e", 0.25, 0.0008, 0.6727], ["Au", "2b", 0.25, 0.75, 0.1664]], "relaxed_in": "r²SCAN", "before_relaxation": {"source": "a calculated one from the Alexandria database", "space_group": "Pmmn", "origin_choice": 2, "cell": {"a": 4.625, "b": 5.641, "c": 4.903}, "sites": [["Ti", "2a", 0.25, 0.25, 0.173], ["Pt", "4e", 0.25, 0.0008, 0.6715], ["Au", "2b", 0.25, 0.75, 0.1642]]}}, "values": {"formation_energy_eV_per_atom": -0.72, "energy_above_hull_meV_per_atom": 34, "cohesive_energy_eV_per_atom": 5.59, "band_gap_eV": 0.0, "states_at_fermi_level_per_eV_per_atom": 0.39, "unenhanced_sommerfeld_coefficient_mJ_per_K2_per_mol_of_atoms": 0.92, "density_g_per_cm3": 16.88, "volume_Å3_per_atom": 15.62, "magnetic_order": "none", "formation_energy_with_spin_orbit_eV_per_atom": -0.714, "band_gap_with_spin_orbit_eV": 0.0, "states_at_fermi_level_with_spin_orbit_per_eV_per_atom": 0.41, "dimensions_of_bonding": 3, "is_polar": false, "nearest_neighbours_Å": {"Pt–Au": 2.78, "Ti–Pt": 2.8}, "neighbours": {"Ti": "8 Pt at 2.80 Å and 4 Au (2 at 2.80 and 2 at 2.83 Å) [anticuboctahedron]", "Pt": "4 Au (1 at 2.78, 2 at 2.80 and 1 at 2.83 Å), 4 Pt (1 at 2.79, 1 at 2.81 and 2 at 2.85 Å) and 4 Ti at 2.80 Å [anticuboctahedron]", "Au": "8 Pt (2 at 2.78, 4 at 2.80 and 2 at 2.83 Å) and 4 Ti (2 at 2.80 and 2 at 2.83 Å) [anticuboctahedron]"}, "shortest_distances_of_other_pairs_Å": {"Au–Au": 3.97, "Ti–Ti": 3.99}, "lowest_mixture_of_other_formulas": [{"formula": "TiPt3", "space_group": "P-3m1", "share_of_atoms": 0.5, "formation_energy_eV_per_atom": -0.921, "structure_is_from": "the Materials Project"}, {"formula": "TiPtAu", "space_group": "P4/nmm", "share_of_atoms": 0.375, "formation_energy_eV_per_atom": -0.781, "structure_is_by_analogy": true}, {"formula": "Au", "share_of_atoms": 0.125}], "energy_above_that_mixture_meV_per_atom": 34}, "notes_on_the_results": {"notes": ["No lower state came from starting with parallel or opposed spins."]}, "run_times": {"relaxation_and_ground_state": ["The learned potential PET-MAD, first guess at the structure, which DFT may not use (8 atoms): 12 s on 4 vCPUs (AMD EPYC).", "r²SCAN single point, 8 runs (8 atoms): from 9 s (256 k-points, light settings) to 24 s (280 k-points, spin-polarised, light settings) on 4 vCPUs (AMD EPYC), summing to 2.1 min.", "r²SCAN single point, 4 runs (16 atoms, spin-polarised, light settings): from 13 s (140 k-points) to 17 s (128 k-points) on 16 vCPUs (AMD EPYC), summing to 56 s.", "r²SCAN relaxation, 2 runs (8 atoms): 8 s (300 k-points, 5 steps) and 13 s (756 k-points, 4 steps) on 16 vCPUs (AMD EPYC).", "r²SCAN single point with band energies (8 atoms, 360 k-points, bands at 280 k-points): 10 s on 16 vCPUs (AMD EPYC).", "r²SCAN single point with density of states (8 atoms, 192 k-points, 1,536-point k-mesh for the density of states): 13 s on 16 vCPUs (AMD EPYC).", "r²SCAN+SOC single point with density of states (8 atoms, 192 k-points, 1,536-point k-mesh for the density of states): 32 s on 16 vCPUs (AMD EPYC).", "Together these used 45 vCPU-minutes."]}}